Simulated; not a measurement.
{"series": "The residual resistivity of conductors with C between the sites, about 12 for each 100 of all the crystal's sites", "what_changes": "the host", "about": "These values are gathered from the members' own records, and the series may have further members that aren't given here. A pair of members is compared in the methods that have both. The methods disagree on it if two put it in opposite orders, each by more than any stated margin, and it's otherwise too close to tell if one is within that margin. Signs are counted likewise. A percentage is null where the mean size is within the margin. Agreement between methods doesn't show that they're right.", "quantities": [{"quantity": "the residual resistivity, in µΩ·cm", "methods_and_checks": [{"for": ["Cu (fcc), with 12.0 for each 100 of all its sites", "Al3Sc (L12), with 12.0 for each 100 of all its sites", "Co (hcp), with 12.0 for each 100 of all its sites", "CoAl (CsCl type), with 11.8 for each 100 of all its sites", "CoSi (B20), with 12.0 for each 100 of all its sites", "CoSi2 (fluorite), with 12.1 for each 100 of all its sites (begun at the place that a learned potential chose)", "CuAl2 (θ phase), with 11.9 for each 100 of all its sites", "Ir (fcc), with 12.0 for each 100 of all its sites", "Mo (bcc), with 12.0 for each 100 of all its sites", "NiAl (CsCl type), with 11.8 for each 100 of all its sites (begun at the place that a learned potential chose)", "NiSi (MnP type), with 12.0 for each 100 of all its sites (begun at the place that a learned potential chose)", "NiSi2 (fluorite), with 12.1 for each 100 of all its sites", "Rh (fcc), with 12.0 for each 100 of all its sites", "RhAl (CsCl type), with 11.8 for each 100 of all its sites", "Ru (hcp), with 12.0 for each 100 of all its sites", "RuAl (CsCl type), with 11.8 for each 100 of all its sites", "Ta (bcc), with 12.0 for each 100 of all its sites", "Ti (hcp), with 12.0 for each 100 of all its sites", "TiSi2 (C54), with 11.9 for each 100 of all its sites", "W (bcc), with 12.0 for each 100 of all its sites", "WSi2 (C11b), with 12.2 for each 100 of all its sites"], "about": "The Kubo–Greenwood formula on plane-wave DFT in VASP, with our own extrapolation from an added scattering rate η to none, in three random supercells of about 200 sites, with their atoms at rest after relaxations by a learned potential and then PBEsol. That potential alone chose the place between the sites. The cells' scatter leaves a value unsure by several per cent or more, in all the methods alike, so close members' order is unsure. We didn't calculate whether a crystal would hold so much disorder. We compared about 680 of our results with about 3 defects for each 100 sites, in PBEsol, with the dilute limit by another method and program, which they needn't match exactly. In hosts with ample carriers, about 530 defects with no spin gave a median of 0.99 times that limit, with four fifths between 0.78 and 1.22 times, and all between 0.3 and 2.5. Another 70 weak scatterers, whose limit is under 5 µΩ·cm, gave 0.8 to 2.3 times, and 34 that were run with spin 0.2 to 1.9. In semimetals and other hosts with few carriers, 46 gave 0.1 to 3.3 times. That leaves out the cases that we call unresolved and ten whose guests lay in another place, and no larger amount was compared. The functionals share these errors, so their spread is no bound on them. This method narrowly passed its lab check on crystals. r²SCAN (or PBEsol, for three with moments) was off by a factor of 1.32 on average, where our limit for passing is 1.35, against the measured residual resistivities of 21 crystals with 2 to 26% of vacancies or solutes. It gave 0.6 to 1.3 times the measured value, but 3.5 times for one nitride whose perfect crystal is unstable. It put in the right order all ten pairs that differ only in amount, and whose measured values differ by over 20%. None had interstitials or exchanged atoms, and none was of NiAl, TiN, Ru, Mo, Rh or Ir."}, {"for": ["CoSi2 (fluorite), with 12.1 for each 100 of all its sites (begun at the place that a DFT search chose)", "CoSi2 (fluorite), with 12.1 for each 100 of all its sites (begun near sites of Co, with those atoms pushed between the sites instead)", "NiAl (CsCl type), with 11.8 for each 100 of all its sites (begun at the place that a DFT search chose)", "NiSi (MnP type), with 12.0 for each 100 of all its sites (begun at the place that a DFT search chose)"], "about": "The Kubo–Greenwood formula on plane-wave DFT in VASP, with our own extrapolation from an added scattering rate η to none, in three random supercells of about 200 sites, with their atoms at rest after relaxations by a learned potential and then PBEsol. The cells' scatter leaves a value unsure by several per cent or more, in all the methods alike, so close members' order is unsure. We didn't calculate whether a crystal would hold so much disorder. We compared about 680 of our results with about 3 defects for each 100 sites, in PBEsol, with the dilute limit by another method and program, which they needn't match exactly. In hosts with ample carriers, about 530 defects with no spin gave a median of 0.99 times that limit, with four fifths between 0.78 and 1.22 times, and all between 0.3 and 2.5. Another 70 weak scatterers, whose limit is under 5 µΩ·cm, gave 0.8 to 2.3 times, and 34 that were run with spin 0.2 to 1.9. In semimetals and other hosts with few carriers, 46 gave 0.1 to 3.3 times. That leaves out the cases that we call unresolved and ten whose guests lay in another place, and no larger amount was compared. The functionals share these errors, so their spread is no bound on them. This method narrowly passed its lab check on crystals. r²SCAN (or PBEsol, for three with moments) was off by a factor of 1.32 on average, where our limit for passing is 1.35, against the measured residual resistivities of 21 crystals with 2 to 26% of vacancies or solutes. It gave 0.6 to 1.3 times the measured value, but 3.5 times for one nitride whose perfect crystal is unstable. It put in the right order all ten pairs that differ only in amount, and whose measured values differ by over 20%. None had interstitials or exchanged atoms, and none was of NiAl, TiN, Ru, Mo, Rh or Ir."}], "members": [{"member": "Cu (fcc), with 12.0 for each 100 of all its sites", "r²SCAN": 98.4, "PBEsol": 95.9, "LDA": 96.1}, {"member": "Al3Sc (L12), with 12.0 for each 100 of all its sites", "r²SCAN": 108.0, "PBEsol": 104.0, "LDA": 104.0}, {"member": "Co (hcp), with 12.0 for each 100 of all its sites", "note": "Its moments began parallel, and its electrons' spins never flip. Unaligned moments or spin–orbit coupling could raise the value. r²SCAN tends to overestimate metals' moments. The methods differ by over 30%.", "PBEsol": 46.6, "r²SCAN": 66.7, "LDA": 41.7}, {"member": "CoAl (CsCl type), with 11.8 for each 100 of all its sites", "note": "Its moments began parallel, and its electrons' spins never flip. Unaligned moments or spin–orbit coupling could raise the value. r²SCAN tends to overestimate metals' moments. A cell changed its shape by 4%, which a film's surroundings might not allow. A relaxation stopped early, with forces of up to 0.30 eV/Å and pressures of up to 0.4 GPa.", "PBEsol": 168.0, "r²SCAN": 169.0, "LDA": 158.0}, {"member": "CoSi (B20), with 12.0 for each 100 of all its sites", "note": "Its moments began parallel, and its electrons' spins never flip. Unaligned moments or spin–orbit coupling could raise the value. r²SCAN tends to overestimate metals' moments. Above about 300 µΩ·cm, localisation and the functionals' too small gaps matter, so the true value may be far higher. The perfect crystal should give zero, but gives 310 µΩ·cm in PBEsol, 370 µΩ·cm in r²SCAN and 290 µΩ·cm in LDA, as the fit can take low transitions between a crystal's own bands for scattering. But these cells' spectrum in PBEsol is flat on average up to 0.3 eV, and each method's value is within 10% of what its lowest 0.05 eV gives with no fit, so the fit probably doesn't err so here. The perfect crystal has few or slow carriers, which so few k-points sample poorly, so with few or weak defects the value may be off severalfold. In the relaxation up to 14% of a cell's atoms on sites moved by over 0.6 Å, so the lattice has partly rebuilt itself, and the name says only how it began. A cell changed its shape by 7%, which a film's surroundings might not allow. A relaxation stopped early, with forces of up to 0.37 eV/Å and pressures of up to 0.2 GPa.", "PBEsol": 316.0, "r²SCAN": 377.0, "LDA": 312.0}, {"member": "CoSi2 (fluorite), with 12.1 for each 100 of all its sites (begun at the place that a DFT search chose)", "note": "In the relaxation up to 13 of a cell's atoms on sites moved by over 0.6 Å, so many of its defects may have changed their form, and the name says only how they began. Up to 4 of a cell's light atoms ended within 1.6 Å of another, and so are bonded to each other. A relaxation stopped early, with forces of up to 0.23 eV/Å and pressures of up to 0.2 GPa.", "PBEsol": 142.0, "r²SCAN": 150.0, "LDA": 140.0}, {"member": "CoSi2 (fluorite), with 12.1 for each 100 of all its sites (begun at the place that a learned potential chose)", "note": "Above about 300 µΩ·cm, localisation and the functionals' too small gaps matter, so the true value may be far higher. In the relaxation up to 21% of a cell's atoms on sites moved by over 0.6 Å, so the lattice has partly rebuilt itself, and the name says only how it began. A cell changed its shape by 4%, which a film's surroundings might not allow. A relaxation stopped early, with forces of up to 0.39 eV/Å and pressures of up to 0.4 GPa.", "r²SCAN": 329.0, "PBEsol": 302.0, "LDA": 298.0}, {"member": "CoSi2 (fluorite), with 12.1 for each 100 of all its sites (begun near sites of Co, with those atoms pushed between the sites instead)", "note": "Above about 300 µΩ·cm, localisation and the functionals' too small gaps matter, so the true value may be far higher. In the relaxation up to 13% of a cell's atoms on sites moved by over 0.6 Å, so the lattice has partly rebuilt itself, and the name says only how it began. A cell changed its shape by 4%, which a film's surroundings might not allow. A relaxation stopped early, with forces of up to 0.45 eV/Å and pressures of up to 0.2 GPa. ", "r²SCAN": 353.0, "PBEsol": 324.0, "LDA": 321.0}, {"member": "CuAl2 (θ phase), with 11.9 for each 100 of all its sites", "r²SCAN": 109.0, "PBEsol": 104.0, "LDA": 103.0}, {"member": "Ir (fcc), with 12.0 for each 100 of all its sites", "note": "Spin–orbit coupling, which these values lack, raised the resistivity of a lone defect of their sort by 20% in our other runs.", "r²SCAN": 24.6, "PBEsol": 24.8, "LDA": 24.6}, {"member": "Mo (bcc), with 12.0 for each 100 of all its sites", "r²SCAN": 58.6, "PBEsol": 56.4, "LDA": 55.8}, {"member": "NiAl (CsCl type), with 11.8 for each 100 of all its sites (begun at the place that a DFT search chose)", "note": "In the relaxation up to 17 of a cell's atoms on sites moved by over 0.6 Å, so many of its defects may have changed their form, and the name says only how they began. A cell changed its shape by 5%, which a film's surroundings might not allow. A relaxation stopped early, with forces of up to 0.13 eV/Å and pressures of up to 0.2 GPa.", "r²SCAN": 139.0, "PBEsol": 135.0, "LDA": 134.0}, {"member": "NiAl (CsCl type), with 11.8 for each 100 of all its sites (begun at the place that a learned potential chose)", "note": "A cell changed its shape by 3%, which a film's surroundings might not allow.", "r²SCAN": 155.0, "PBEsol": 148.0, "LDA": 147.0}, {"member": "NiSi (MnP type), with 12.0 for each 100 of all its sites (begun at the place that a DFT search chose)", "note": "A cell changed its shape by 6%, which a film's surroundings might not allow. A relaxation stopped early, with forces of up to 0.12 eV/Å and pressures of up to 0.1 GPa.", "r²SCAN": 199.0, "PBEsol": 189.0, "LDA": 187.0}, {"member": "NiSi (MnP type), with 12.0 for each 100 of all its sites (begun at the place that a learned potential chose)", "note": "In the relaxation up to 16% of a cell's atoms on sites moved by over 0.6 Å, so the lattice has partly rebuilt itself, and the name says only how it began. A cell changed its shape by 3%, which a film's surroundings might not allow.", "r²SCAN": 209.0, "PBEsol": 199.0, "LDA": 197.0}, {"member": "NiSi2 (fluorite), with 12.1 for each 100 of all its sites", "note": "In the relaxation up to 23% of a cell's atoms on sites moved by over 0.6 Å, so the lattice has partly rebuilt itself, and the name says only how it began. A cell changed its shape by 5%, which a film's surroundings might not allow.", "r²SCAN": 261.0, "PBEsol": 230.0, "LDA": 225.0}, {"member": "Rh (fcc), with 12.0 for each 100 of all its sites", "r²SCAN": 18.0, "PBEsol": 18.2, "LDA": 18.2}, {"member": "RhAl (CsCl type), with 11.8 for each 100 of all its sites", "note": "A cell changed its shape by 9%, which a film's surroundings might not allow. So it may no longer have the named structure. A relaxation stopped early, with forces of up to 0.11 eV/Å and pressures of up to 0.1 GPa.", "r²SCAN": 140.0, "PBEsol": 137.0, "LDA": 136.0}, {"member": "Ru (hcp), with 12.0 for each 100 of all its sites", "r²SCAN": 40.7, "PBEsol": 40.4, "LDA": 40.2}, {"member": "RuAl (CsCl type), with 11.8 for each 100 of all its sites", "r²SCAN": 87.6, "PBEsol": 84.7, "LDA": 83.4}, {"member": "Ta (bcc), with 12.0 for each 100 of all its sites", "r²SCAN": 65.7, "PBEsol": 61.5, "LDA": 59.5}, {"member": "Ti (hcp), with 12.0 for each 100 of all its sites", "r²SCAN": 151.0, "PBEsol": 135.0, "LDA": 131.0}, {"member": "TiSi2 (C54), with 11.9 for each 100 of all its sites", "note": "A cell changed its shape by 6%, which a film's surroundings might not allow.", "r²SCAN": 211.0, "PBEsol": 206.0, "LDA": 207.0}, {"member": "W (bcc), with 12.0 for each 100 of all its sites", "note": "Spin–orbit coupling, which these values lack, raised the resistivity of a lone defect of their sort by 19% in our other runs.", "r²SCAN": 64.4, "PBEsol": 62.7, "LDA": 61.7}, {"member": "WSi2 (C11b), with 12.2 for each 100 of all its sites", "note": "Above about 300 µΩ·cm, localisation and the functionals' too small gaps matter, so the true value may be far higher. The perfect crystal has few or slow carriers, which so few k-points sample poorly, so with few or weak defects the value may be off severalfold. A cell changed its shape by 4%, which a film's surroundings might not allow.", "r²SCAN": 448.0, "PBEsol": 398.0, "LDA": 393.0}], "agreement": {"margin": 2.0, "all methods": {"on_each_member's_sign": {"agree": 25, "disagree": 0}, "on_each_pair's_order": {"agree": 288, "disagree": 5, "too_close_to_tell": 7}}, "PBEsol against r²SCAN": {"on_each_member's_sign": {"agree": 25, "disagree": 0}, "on_each_pair's_order": {"agree": 289, "disagree": 3, "too_close_to_tell": 8}, "mean_difference": -12.2, "mean_absolute_difference_as_percent_of_the_mean_size": 7.6, "mean_absolute_difference_in_changes_between_members_as_percent_of_their_mean_size": 12.2}, "LDA against r²SCAN": {"on_each_member's_sign": {"agree": 25, "disagree": 0}, "on_each_pair's_order": {"agree": 288, "disagree": 5, "too_close_to_tell": 7}, "mean_difference": -14.3, "mean_absolute_difference_as_percent_of_the_mean_size": 8.9, "mean_absolute_difference_in_changes_between_members_as_percent_of_their_mean_size": 13.6}}}]}